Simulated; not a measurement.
{"formula": "Ba2Mg3AlGe4", "space_group": "P-4m2", "property": "relaxed structure and formation energy", "method": {"name": "r²SCAN", "program": "dft", "known_error": "On alloys and other crystals with few anions or none in our tests, it missed measured formation enthalpies by 0.05 eV per atom and volumes by 1.5% on average. Its competing phases and elements may have used any of our builds. Put on one zero, their energies agreed within 0.13 meV per atom in nine of ten, but about one magnetic run in fifty ended in another state."}, "notes": ["A learned potential took the relaxation's first steps, and DFT finished it. No distortion of lower symmetry was looked for, except any that an order of spins or orbitals brings, so the crystal may be unstable against one.", "The hull is built from a list of measured and predicted phases of these elements, in the same method. Most of those were relaxed by a learned potential and then loosely by DFT, which in a few left the potential's cell as it was.", "The states at the Fermi level are averaged over about 0.1 eV.", "A label such as Mg1 counts that element's sites, in the structure's order.", "The formation energy is relative to bcc Ba, hcp Mg, fcc Al and diamond Ge.", "Our list of phases has no other structure of this formula, so none was compared."], "values": {"formation_energy_eV_per_atom": -0.492, "energy_above_hull_meV_per_atom": 49, "cohesive_energy_eV_per_atom": 3.32, "band_gap_eV": 0.0, "states_at_fermi_level_per_eV_per_atom": 0.17, "unenhanced_sommerfeld_coefficient_mJ_per_K2_per_mol_of_atoms": 0.39, "density_g_per_cm3": 4.57, "volume_Å3_per_atom": 24.17, "magnetic_order": "none", "dimensions_of_bonding": 3, "is_polar": false, "nearest_neighbours_Å": {"Mg–Ge": 2.71, "Al–Ge": 2.74, "Ba–Ge": 3.56}, "neighbours": {"Ba": "8 Ge (4 at 3.56 and 4 at 3.60 Å), 6 Mg (4 at 3.56 and 2 at 3.68 Å) and 2 Al at 3.68 Å [1 more Ge at 4.26 Å]", "Mg1": "4 Ge at 2.74 Å, 4 Al at 3.31 Å and 4 Ba at 3.68 Å", "Mg2": "5 Ge (4 at 2.71 and 1 at 2.74 Å) and 4 Ba at 3.56 Å", "Al": "4 Ge at 2.74 Å, 4 Mg at 3.31 Å and 4 Ba at 3.68 Å", "Ge1 and Ge2": "4 Mg at 2.71 Å, 4 Ge at 3.31 Å and 4 Ba at 3.56 Å", "Ge3": "3 Mg at 2.74 Å, 2 Al at 2.74 Å and 4 Ba at 3.60 Å [1 more Ba at 4.26 Å]"}, "lowest_mixture_of_other_formulas": [{"formula": "BaMg2Ge2", "space_group": "I4/mmm", "share_of_atoms": 0.75, "formation_energy_eV_per_atom": -0.556, "structure_is_from": "the Materials Project"}, {"formula": "BaAl2Ge2", "space_group": "Pnma", "share_of_atoms": 0.25, "formation_energy_eV_per_atom": -0.495, "structure_is_from": "the Materials Project"}], "energy_above_that_mixture_meV_per_atom": 49}, "structure": {"cell": {"a": 4.678, "c": 11.046}, "sites": [["Ba", "2g", 0, 0.5, 0.2572], ["Mg", "1a", 0, 0, 0], ["Mg", "2g", 0, 0.5, 0.6236], ["Al", "1b", 0.5, 0.5, 0], ["Ge", "1c", 0.5, 0.5, 0.5], ["Ge", "1d", 0, 0, 0.5], ["Ge", "2g", 0, 0.5, 0.8712]], "relaxed_in": "r²SCAN", "before_relaxation": {"source": "a calculated one from the Alexandria database", "space_group": "P-4m2", "cell": {"a": 4.708, "c": 11.139}, "sites": [["Ba", "2g", 0, 0.5, 0.2543], ["Mg", "1a", 0, 0, 0], ["Mg", "2g", 0, 0.5, 0.6258], ["Al", "1b", 0.5, 0.5, 0], ["Ge", "1c", 0.5, 0.5, 0.5], ["Ge", "1d", 0, 0, 0.5], ["Ge", "2g", 0, 0.5, 0.8718]]}}, "notes_on_the_results": {"notes": ["No moments survive from a start with parallel spins."]}, "run_times": {"relaxation_and_ground_state": ["The learned potential PET-MAD, first guess at the structure, which DFT may not use (10 atoms): 12 s on 4 vCPUs (AMD EPYC).", "r²SCAN single point, 4 runs (10 atoms): from 13 s (128 k-points, light settings) to 20 s (128 k-points, spin-polarised, light settings) on 4 vCPUs (AMD EPYC), summing to 69 s.", "r²SCAN relaxation (10 atoms, 192 k-points, 4 steps): 11 s on 16 vCPUs (AMD EPYC).", "r²SCAN single point with band energies (10 atoms, 196 k-points, bands at 101 k-points): 12 s on 16 vCPUs (AMD EPYC).", "Together these used 12 vCPU-minutes."]}}